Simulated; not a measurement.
{"formula": "Rh3Se2", "space_group": "C2/c", "property": "electric field gradients and quadrupole couplings", "method": {"name": "r²SCAN", "program": "dft", "known_error": "In our tests on 74 crystals, 83 quadrupole couplings of various elements lay typically 10% from the measured ones, and within 25% four times in five, though small ones can be far off."}, "notes": ["The gradients are for atoms at rest. Vzz is the tensor's principal value of largest size. A site's number counts its element's sites in the structure's order."], "caution": "Some of these results are doubtful; see the notes after them.", "values": {"sites": {"Rh1": {"Vzz_1e21_V_per_m2": -2.19, "asymmetry": 0.67, "Vzz_axis": "at 81° to its shortest bond (to Se)"}, "Rh2": {"Vzz_1e21_V_per_m2": 6.25, "asymmetry": 0.34, "Vzz_axis": "at 79° to its shortest bond (to Se)"}, "Se": {"Vzz_1e21_V_per_m2": 7.32, "asymmetry": 0.57}}}, "structure": {"cell": {"a": 11.575, "b": 5.995, "c": 5.168, "beta": 116.13}, "sites": [["Rh", "4e", 0, 0.0157, 0.25], ["Rh", "8f", 0.1133, 0.3879, 0.0941], ["Se", "8f", 0.1532, 0.2269, 0.6666]], "relaxed_in": "r²SCAN", "starting_structure": "a calculated one from the Alexandria database"}, "ground_state": {"method": "r²SCAN", "program": "dft", "energy_above_hull_meV_per_atom": 110, "magnetic_order": "none"}, "notes_on_the_results": {"notes": ["By Löwdin's projections, Rh1's d orbitals hold 8.31 electrons, and dxy + dx²−y² − (dxz + dyz)/2 − dz² is +0.03, with z along the axis of Vzz; Rh2's d orbitals hold 8.35 electrons, and dxy + dx²−y² − (dxz + dyz)/2 − dz² is +0.03, with z along the axis of Vzz. These counts move charge from anions to cations, so they compare only between sites with like neighbours, and to about 0.03 electron. A positive imbalance makes Vzz more positive, but uneven p orbitals, which aren't counted, often outweigh it.", "At Se, a coarser mesh of k-points may change the gradient by up to a quarter, or by 0.04 × 10²¹ V/m² where it is small."]}, "run_times": {"this_property": ["r²SCAN single point with electric field gradients, 2 runs (10 atoms): 12 s (1,152 k-points) and 28 s (2,560 k-points) on 16 vCPUs (AMD EPYC).", "r²SCAN single point (10 atoms, 600 k-points): 12 s on 16 vCPUs (AMD EPYC).", "Together these used 14 vCPU-minutes."]}}